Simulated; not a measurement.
{"formula": "ScAl3", "space_group": "Pm-3m", "property": "the elastic constants, and the bulk, shear and Young's moduli", "method": {"name": "small strains, starting from the crystal as relaxed in PBE", "program": "our DFT code", "run_in": "PBE", "as_run": ["Our DFT code strained the relaxed crystal, in PBE."], "in_general": "The cell is strained slightly along each independent direction, its atoms are relaxed, and the elastic constants are read from the stresses, in the ground state's own method and magnetic order. The moduli are Hill's means for a dense polycrystal at 0 K. They say how a perfect crystal gives at first, and nothing of when it yields or breaks. Our DFT code, VASP or ABINIT gives the forces and stresses, and our own scripts fit the constants to them. Outside our DFT code they also relax the atoms, and they correct VASP's stress for its cutoff."}, "notes": ["Our DFT code strained the relaxed crystal, in PBE."], "structure": {"cell": {"a": 4.106}, "sites": [["Sc", "1a", 0, 0, 0], ["Al", "3c", 0, 0.5, 0.5]], "relaxed_in": "PBE", "starting_structure": "a calculated one from the Materials Project"}, "values": {"bulk_modulus_in_GPa": 87, "shear_modulus_in_GPa": 70, "Young's_modulus_in_GPa": 165}, "notes_on_the_results": {"notes": ["Elastic constants in GPa (atoms relaxed under strains of about 2%): C₁₁ = 179, C₁₂ = 40.5, C₄₄ = 70.2.", "A polycrystal, by Hill's mean: bulk modulus 86.8 GPa, shear modulus 69.9 GPa, Young's modulus 165 GPa, Poisson's ratio 0.18."]}, "run_times": {"this_calculation": ["Our DFT code, PBE relaxation in a fixed cell for the elastic constants, 2 runs (4 atoms, 18×18×18 k-mesh, 1 step): 3 s each on 16 vCPUs (AMD EPYC)."]}}